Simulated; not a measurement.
{"formula": "Sr2CrWO6", "space_group": "P2_1/c", "property": "electronic permittivity and Born charges", "method": {"name": "HSE06 perturbation theory, with the ions held, on the structure from r²SCAN+U (U = 1 eV on Cr and 3 eV on W), in its magnetic order", "program": "dft", "known_error": "In our tests of HSE06 on 15 magnetic insulators, beside four in which it gave no value or didn't finish, the electronic permittivity was typically 6% from the measured one, and no crystal's mean error was much over 10%, except in two compounds of Eu, whose values were 20 and 51% too high, but no tested crystal had a moment on a 4d or 5d metal."}, "notes": ["The indices and the reflectance, at normal incidence, hold well below the gap and above the vibrations, and the polarisability is by Clausius and Mossotti's relation. A single permittivity is a mean over directions, and the single index and the reflectance follow from the mean electronic permittivity. The principal indices are listed lowest first, and the birefringence is their spread.", "Tensors have x along a and y in the plane of a and b, and a Born tensor is that of the atom at its site's listed position, with a row for each direction of the field. An element's sites are numbered in the structure's order.", "The structure's stability wasn't tested in HSE06.", "The values leave out spin–orbit coupling.", "The remaining notes are on the crystal's structure and ground state.", "The gap in r²SCAN+U may be too narrow, but a U on Mo or W can also open a gap in a crystal that is really a metal.", "The magnetic orders were compared without spin–orbit coupling, which is strong on W, and can change which is lowest.", "r²SCAN+U can choose the wrong magnetic order, or give one to a crystal that really has none."], "caution": "Some of these results are doubtful; see the notes after them.", "structure": {"cell": {"a": 5.555, "b": 5.527, "c": 9.682, "beta": 125.27}, "sites": [["Sr", "4e", 0.2493, 0.0064, 0.7488], ["Cr", "2a", 0, 0, 0], ["W", "2d", 0.5, 0, 0.5], ["O", "4e", 0.2136, -0.0001, 0.2489], ["O", "4e", 0.256, 0.7407, 0.0193], ["O", "4e", 0.2839, 0.2448, 0.017]], "relaxed_in": "r²SCAN+U (U = 1 eV on Cr and 3 eV on W)", "starting_structure": "a calculated one from the Alexandria database"}, "values": {"electronic_permittivity": 6.01, "refractive_index": 2.45, "principal_refractive_indices": [2.377, 2.389, 2.586], "birefringence": 0.209, "reflectance_below_the_gap": 0.177, "electronic_polarisability_Å3_per_formula_unit": 18.1, "electronic_permittivity_tensor": [[5.71, 0, -0.01], [0, 5.65, 0], [-0.01, 0, 6.69]], "born_charges_e": [{"site": "Sr", "mean": 2.59, "tensor": [[2.62, 0, -0.02], [-0.1, 2.6, 0.03], [0.04, 0.03, 2.55]]}, {"site": "Cr", "mean": 4.29, "tensor": [[4.17, -0.48, 0.16], [-0.39, 4.2, -0.1], [-0.2, -0.02, 4.49]]}, {"site": "W", "mean": 6.54, "tensor": [[6.74, -1.07, -0.29], [-0.86, 6.81, 0.17], [0.05, 0, 6.06]]}, {"site": "O1", "mean": -2.64, "tensor": [[-1.69, 0.15, -0.12], [0.13, -1.66, -0.04], [-0.11, 0.07, -4.57]]}, {"site": "O2", "mean": -2.6, "tensor": [[-3.23, 1.41, 0.05], [1.46, -3.12, 0.02], [0.13, 0, -1.46]]}, {"site": "O3", "mean": -2.76, "tensor": [[-3.16, -1.59, 0.15], [-1.54, -3.32, 0.17], [0.01, 0.02, -1.79]]}]}, "ground_state": {"method": "r²SCAN+U", "program": "dft", "energy_above_hull_meV_per_atom": 13, "magnetic_order": "ferrimagnetic"}, "notes_on_the_results": {"notes": ["Those differ slightly, which adds to the error of any difference between the runs, and can by itself fail a check.", "The field's k-mesh was a little too coarse. So HSE06's response is corrected by half of the change that PBEsol+U shows from that mesh to a converged one, since HSE06's electronic permittivity changed by about that share in our tests. Uncorrected, the mean electronic permittivity is 5.99.", "Where the gap without exact exchange is narrow or closed, as it is here, HSE06's electronic permittivity can be far off.", "The remaining notes are on the crystal's structure and ground state.", "The lowest calculated mixture of competing phases rests on the fitted energy of W, with which that metal's compounds are usually off by 0.1 eV for each of its atoms, and seldom by over 0.3. Alloys and other metal-rich compounds of W are left out in r²SCAN+U, and one of them might lower the mixture."]}, "run_times": {"this_property": ["HSE06 single point (20 atoms, 36 k-points, spin-polarised): 4.3 min on 16 vCPUs (Intel Xeon).", "HSE06 DFPT permittivity and Born charges with their ground state (20 atoms, 36 k-points, spin-polarised): 30 min on 32 vCPUs (Intel Xeon).", "PBEsol+U single point, 4 runs (20 atoms, spin-polarised): from 20 s (24 k-points, light settings) to 24 s (36 k-points) on 4 vCPUs (Intel Xeon), summing to 89 s.", "PBEsol+U single point (20 atoms, 150 k-points, spin-polarised): 19 s on 16 vCPUs (Intel Xeon).", "PBEsol+U search for the lowest filling of the orbitals, 2 runs (20 atoms, 12 k-points, spin-polarised, light settings): 15 s to 2.1 min each on 4 vCPUs (Intel Xeon).", "PBEsol+U single point with band energies, 3 runs (20 atoms, 150 k-points, spin-polarised): from 30 s (bands at 20 k-points) to 61 s (bands at 92 k-points) on 16 vCPUs (Intel Xeon), summing to 2.2 min.", "PBEsol+U DFPT permittivity and Born charges with their ground state (20 atoms, 36 k-points, spin-polarised): 2.5 min on 16 vCPUs (Intel Xeon).", "PBEsol+U DFPT permittivity and Born charges with their ground state (20 atoms, 96 k-points, further k-points of its own for the field's response, spin-polarised): 2.1 min on 16 vCPUs (Intel Xeon).", "Together these used 19 vCPU-hours."]}}